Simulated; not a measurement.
{"formula": "CsTiCl3", "space_group": "C2/m", "property": "electric field gradients and quadrupole couplings", "method": {"name": "r²SCAN+U+rVV10 (U = 1.4 eV on Ti)", "program": "dft", "known_error": "In our tests on 74 crystals, none a known magnet or with a U, 83 quadrupole couplings lay typically 10% from the measured ones, but small ones can be far off, and in four salts with nearly degenerate d orbitals Fe's Mössbauer splittings were mostly 1.6 to 3 times too large."}, "notes": ["The gradients are for atoms at rest. Vzz is the tensor's principal value of largest size. A coupling is the size of eQVzz/h, for the isotope's tabulated quadrupole moment Q (Stone, IAEA, INDC(NDS)-0833, 2021). A site's number counts its element's sites in the structure's order.", "The gradients are those of the magnetic state, whose order, uneven filling of the orbitals or slight distortion can give a site a gradient or an asymmetry that the structure's symmetry forbids. Where it makes a site's atoms differ, the largest is given. An NQR line leaves out the hyperfine field of that order, which would split it.", "The remaining notes are on the crystal's structure and ground state.", "In our tests on five chlorides and bromides, the gap in r²SCAN with a U was up to 1.5 eV too narrow.", "r²SCAN+U+rVV10 can choose the wrong magnetic order, or give one to a crystal that really has none.", "With a U, an order of the d orbitals can distort a crystal far more than it really does."], "caution": "Some of these results are doubtful; see the notes after them.", "structure": {"cell": {"a": 12.568, "b": 7.193, "c": 12.31, "beta": 90.12}, "sites": [["Cs", "4i", 0.333, 0, 0.1226], ["Cs", "4i", 0.3334, 0, 0.6267], ["Ti", "2a", 0, 0, 0], ["Ti", "2c", 0, 0, 0.5], ["Ti", "4i", 0.0004, 0, 0.2523], ["Cl", "4i", 0.1614, 0, 0.8741], ["Cl", "4i", 0.1628, 0, 0.3766], ["Cl", "8j", 0.0802, 0.2442, 0.1276], ["Cl", "8j", 0.0802, 0.2445, 0.6245]], "relaxed_in": "r²SCAN+U+rVV10 (U = 1.4 eV on Ti)", "starting_structure": "a calculated one from the Materials Project"}, "values": {"sites": {"Cs1": {"Vzz_1e21_V_per_m2": 3.3, "asymmetry": 0.22, "isotope": "133Cs", "quadrupole_coupling_size_MHz": 0.273, "highest_NQR_line_MHz": 0.058}, "Cs2": {"Vzz_1e21_V_per_m2": 2.45, "asymmetry": 0.56, "isotope": "133Cs", "quadrupole_coupling_size_MHz": 0.203, "highest_NQR_line_MHz": 0.042}, "Ti1": {"Vzz_1e21_V_per_m2": 3.66, "asymmetry": 0.13, "isotope": "49Ti", "quadrupole_coupling_size_MHz": 21.8, "highest_NQR_line_MHz": 4.67}, "Ti2": {"Vzz_1e21_V_per_m2": 4.92, "asymmetry": 0.89, "isotope": "49Ti", "quadrupole_coupling_size_MHz": 29.4, "highest_NQR_line_MHz": 5.75}, "Ti3": {"Vzz_1e21_V_per_m2": 4.9, "asymmetry": 0.85, "isotope": "49Ti", "quadrupole_coupling_size_MHz": 29.3, "highest_NQR_line_MHz": 5.78}, "Cl1": {"Vzz_1e21_V_per_m2": -5.54, "asymmetry": 0.36, "Vzz_axis": "along b", "isotope": "35Cl", "quadrupole_coupling_size_MHz": 10.9, "highest_NQR_line_MHz": 5.59}, "Cl2": {"Vzz_1e21_V_per_m2": -5.59, "asymmetry": 0.43, "Vzz_axis": "along b", "isotope": "35Cl", "quadrupole_coupling_size_MHz": 11.0, "highest_NQR_line_MHz": 5.69}, "Cl3": {"Vzz_1e21_V_per_m2": -4.63, "asymmetry": 0.51, "Vzz_axis": "at 89° to its shortest bond (to Ti)", "isotope": "35Cl", "quadrupole_coupling_size_MHz": 9.14, "highest_NQR_line_MHz": 4.76}, "Cl4": {"Vzz_1e21_V_per_m2": -3.74, "asymmetry": 0.65, "Vzz_axis": "at 88° to its shortest bond (to Ti)", "isotope": "35Cl", "quadrupole_coupling_size_MHz": 7.38, "highest_NQR_line_MHz": 3.95}}}, "ground_state": {"method": "r²SCAN+U+rVV10", "program": "dft", "energy_above_hull_meV_per_atom": 0, "magnetic_order": "antiferromagnetic"}, "notes_on_the_results": {"notes": ["By Löwdin's projections, Cl1's p orbital along the axis of Vzz holds 1.88 electrons, and the two across it 1.81 each on average; Cl2's p orbital along the axis of Vzz holds 1.88 electrons, and the two across it 1.81 each on average; Cl3's p orbital along the axis of Vzz holds 1.87 electrons, and the two across it 1.81 each on average. These counts move charge from anions to cations, so they compare only between sites with like neighbours, and to about 0.03 electron. In our tests an imbalance of under 0.2 electron followed the gradient poorly.", "Where the asymmetry is near 1, Vzz's sign and axis say little.", "The remaining notes are on the crystal's structure and ground state.", "The crystal's relaxation began in space group P6_3/mmc with 10 atoms in the primitive cell, and didn't keep that symmetry.", "The electrons with a U may settle in several states, and this is the lowest that a search found in this cell."]}, "run_times": {"this_property": ["r²SCAN+U+rVV10 single point with electric field gradients (40 atoms, 54 k-points, spin-polarised): 1.8 min on 16 vCPUs (AMD EPYC).", "r²SCAN+U+rVV10 single point (40 atoms, 54 k-points, spin-polarised): 3.4 min on 16 vCPUs (AMD EPYC).", "Together these used 83 vCPU-minutes."]}}